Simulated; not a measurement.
{"material": "amorphous Ge₀.₆Zr₀.₄O₂ on GaN", "family": "amorphous insulators on GaN and silicon carbide", "design": {"channel": "GaN", "host": "Ge", "guest": "Zr", "share": 0.4, "nitrogen": 0}, "what": "one cell of amorphous Ge₀.₆Zr₀.₄O₂", "formula": "Zr14Ge21O70", "method": "Quenched from the melt with the learned potential PET-MAD, which also gave the vibrations, and relaxed with its cell in r²SCAN (our DFT code). The gap with vibrations is from one snapshot, so its difference from the gap at rest is noisy. A gap is at Γ. It passes over one filled level for every 20 anions, and up to as many empty ones that are spread over fewer than ten atoms. The optical permittivity is from r²SCAN in VASP.", "check_against_measurements": {"summary": "Barriers for holes were compared with 18 photoemission values from three groups, mostly of simple oxides on GaN. A change of insulator within one group's values was 0.63 eV off, against 1.03 eV for predicting no change, but among the metal oxides alone it was hardly better than predicting no change. Barriers for electrons failed the same check (1.6 eV off, no better than no change), and oxynitrides, the interface's own dipole and the other properties are unchecked.", "properties": {"barrier for holes": {"bar": "missed, with an error in a change of 0.63 eV, where 0.5 was allowed and predicting no change gives 1.03", "least_change_taken_as_resolved": "0.65 eV"}}, "failed": {"barrier for electrons": "an error in a change of 1.63 eV, against a bar of 0.50 and 1.60 for predicting no change"}}, "known_limit": "Against 12 measured cases on GaN and SiC, ten of this method's conduction edges were within about 0.8 eV, as often high as low. MgO's was about 3 eV too low, and that of an oxide of Al and Ti 1.5 eV too high. So a change in the barrier for electrons between insulators was no better than predicting none.", "caveats": ["By our own rule, a cell is partly crystallised if its cations' strongest Bragg peak is over half a perfect crystal's. Glassy ones have 0.15 to 0.4 of it, and some lie between.", "The hybrid's gaps of these glasses can miss those of real films by about 2 eV either way. Silica's is 9.9 eV against a measured 8.9 (Afanas'ev and Stesmans, 2000), and MgO's barriers on GaN are 2.3 eV for holes and 0.1 for electrons, against a measured 1.2 and 2.8 (Supardan and colleagues, 2019)."], "quench_ps": 14.4, "partly_crystallised": false, "density_g_cm3": 4.323, "optical_permittivity_zz": 3.378, "gap_ev": {"r2scan": 4.05, "hse06": 5.167, "dielectric_dependent_pbe0": 6.38, "dielectric_dependent_pbe0_with_vibrations": 6.071}, "cations": {"Ge": {"anions_around": 4.048, "median_bond_angstrom": 1.747}, "Zr": {"anions_around": 6.357, "median_bond_angstrom": 2.136}}, "largest_force_left_ev_angstrom": 0.031, "structure_from_learned_potential": {"lattice_angstrom": [[11.51, 0.0, 0.0], [0.0, 11.51, 0.0], [0.0, 0.0, 11.51]], "sites_fractional": [["O", 0.8318, 0.2543, 0.2561], ["Ge", 0.1976, 0.2992, 0.9119], ["Ge", 0.0747, 0.7156, 0.7118], ["O", 0.8026, 0.5558, 0.9859], ["Ge", 0.8705, 0.5689, 0.3672], ["O", 0.7174, 0.0871, 0.5545], ["O", 0.7595, 0.2302, 0.9208], ["Ge", 0.8828, 0.3298, 0.6165], ["O", 0.99, 0.6054, 0.1205], ["O", 0.9284, 0.3937, 0.8438], ["Ge", 0.2935, 0.7389, 0.2711], ["O", 0.5323, 0.8103, 0.1176], ["O", 0.1322, 0.1566, 0.5562], ["Ge", 0.6253, 0.2725, 0.859], ["O", 0.5277, 0.8681, 0.6753], ["O", 0.3748, 0.813, 0.9129], ["O", 0.8227, 0.5002, 0.2358], ["O", 0.3054, 0.7064, 0.1252], ["O", 0.596, 0.1878, 0.7381], ["Ge", 0.8878, 0.4954, 0.094], ["O", 0.2264, 0.4453, 0.901], ["O", 0.8773, 0.2045, 0.716], ["Ge", 0.2932, 0.2458, 0.292], ["O", 0.9698, 0.1184, 0.3514], ["O", 0.1254, 0.082, 0.1784], ["O", 0.153, 0.2953, 0.2656], ["O", 0.0981, 0.2469, 0.0123], ["Zr", 0.0105, 0.218, 0.1904], ["O", 0.2057, 0.6663, 0.7682], ["O", 0.5528, 0.225, 0.9888], ["O", 0.2892, 0.8969, 0.2774], ["Zr", 0.3679, 0.4361, 0.5356], ["Zr", 0.7958, 0.9417, 0.9543], ["Zr", 0.3275, 0.5693, 0.8393], ["O", 0.5189, 0.5862, 0.5247], ["O", 0.9339, 0.0081, 0.568], ["O", 0.7702, 0.9721, 0.7587], ["O", 0.512, 0.9666, 0.3238], ["Zr", 0.6387, 0.9267, 0.2008], ["O", 0.3371, 0.8957, 0.5112], ["Ge", 0.4298, 0.738, 0.0381], ["O", 0.4045, 0.0294, 0.0109], ["O", 0.7724, 0.7996, 0.5648], ["O", 0.4093, 0.7068, 0.3577], ["O", 0.3808, 0.2358, 0.1644], ["O", 0.0275, 0.3798, 0.6161], ["Zr", 0.7846, 0.132, 0.3796], ["Ge", 0.1369, 0.2786, 0.6463], ["O", 0.3622, 0.334, 0.3945], ["O", 0.331, 0.2302, 0.9104], ["Zr", 0.6786, 0.3935, 0.307], ["Ge", 0.1459, 0.9659, 0.267], ["O", 0.114, 0.2383, 0.7942], ["O", 0.5315, 0.3606, 0.5791], ["Zr", 0.9452, 0.7703, 0.1367], ["Zr", 0.8345, 0.5333, 0.8177], ["O", 0.2394, 0.5414, 0.5054], ["Ge", 0.4123, 0.1809, 0.0279], ["O", 0.7914, 0.8509, 0.1249], ["O", 0.9628, 0.8443, 0.9721], ["Zr", 0.6835, 0.8121, 0.7181], ["Zr", 0.603, 0.5008, 0.6648], ["O", 0.0681, 0.865, 0.7449], ["O", 0.447, 0.0772, 0.5446], ["O", 0.6565, 0.3495, 0.1482], ["Zr", 0.9417, 0.233, 0.9096], ["Ge", 0.5414, 0.6366, 0.3827], ["O", 0.7708, 0.9416, 0.3498], ["O", 0.6769, 0.0982, 0.2391], ["Ge", 0.3809, 0.9834, 0.3899], ["O", 0.7104, 0.8131, 0.8884], ["O", 0.8974, 0.1317, 0.069], ["Ge", 0.7702, 0.8067, 0.4168], ["Ge", 0.3268, 0.9558, 0.9019], ["O", 0.8555, 0.2635, 0.4878], ["Ge", 0.0512, 0.9319, 0.8792], ["Ge", 0.1222, 0.6178, 0.4553], ["Ge", 0.0405, 0.0669, 0.4773], ["O", 0.1136, 0.9503, 0.416], ["O", 0.4432, 0.6082, 0.9619], ["O", 0.9534, 0.6459, 0.769], ["O", 0.2909, 0.1028, 0.3532], ["Ge", 0.4112, 0.953, 0.6324], ["O", 0.0079, 0.5259, 0.4103], ["O", 0.0732, 0.8543, 0.1965], ["Zr", 0.7302, 0.1986, 0.1048], ["O", 0.4244, 0.5154, 0.7108], ["O", 0.9521, 0.0461, 0.8665], ["O", 0.8785, 0.7225, 0.3377], ["O", 0.672, 0.0217, 0.0412], ["Ge", 0.8291, 0.0686, 0.6596], ["O", 0.6231, 0.4193, 0.8262], ["O", 0.6916, 0.635, 0.7339], ["O", 0.6417, 0.7499, 0.3516], ["O", 0.639, 0.2479, 0.4068], ["O", 0.2749, 0.3334, 0.6394], ["O", 0.164, 0.6878, 0.3274], ["O", 0.0681, 0.7132, 0.5597], ["Zr", 0.5736, 0.1938, 0.5644], ["O", 0.5529, 0.5143, 0.2974], ["O", 0.9221, 0.3508, 0.0753], ["O", 0.7827, 0.4333, 0.6624], ["O", 0.1816, 0.9706, 0.9438], ["O", 0.3339, 0.9983, 0.7549], ["O", 0.7504, 0.5183, 0.4403]]}, "structure_after_r2scan": {"lattice_angstrom": [[11.384, -0.207, 0.105], [-0.207, 11.671, 0.063], [0.105, 0.063, 11.345]], "sites_fractional": [["O", 0.8505, 0.2308, 0.2504], ["Ge", 0.2047, 0.3004, 0.9118], ["Ge", 0.0848, 0.7127, 0.7229], ["O", 0.7831, 0.5394, 0.9964], ["Ge", 0.8614, 0.5733, 0.3799], ["O", 0.7246, 0.0976, 0.5579], ["O", 0.7613, 0.2274, 0.9111], ["Ge", 0.886, 0.3385, 0.5938], ["O", 0.9702, 0.603, 0.1232], ["O", 0.9333, 0.402, 0.846], ["Ge", 0.2857, 0.7351, 0.2691], ["O", 0.5253, 0.8149, 0.1068], ["O", 0.1476, 0.1311, 0.5762], ["Ge", 0.6324, 0.2821, 0.852], ["O", 0.5187, 0.8578, 0.6866], ["O", 0.3498, 0.832, 0.9175], ["O", 0.816, 0.487, 0.259], ["O", 0.2969, 0.7033, 0.1214], ["O", 0.5813, 0.2022, 0.736], ["Ge", 0.8701, 0.4863, 0.1064], ["O", 0.2416, 0.4434, 0.9056], ["O", 0.8782, 0.2169, 0.7004], ["Ge", 0.297, 0.2382, 0.2972], ["O", 0.9673, 0.1316, 0.3933], ["O", 0.1062, 0.0658, 0.1889], ["O", 0.1572, 0.2836, 0.2681], ["O", 0.0979, 0.2561, 0.015], ["Zr", 0.017, 0.2096, 0.1864], ["O", 0.2177, 0.6543, 0.7604], ["O", 0.5586, 0.247, 0.99], ["O", 0.2818, 0.8904, 0.2826], ["Zr", 0.3773, 0.4382, 0.5318], ["Zr", 0.799, 0.9532, 0.9505], ["Zr", 0.342, 0.5611, 0.8237], ["O", 0.5141, 0.5983, 0.5248], ["O", 0.9365, 0.9951, 0.5983], ["O", 0.7452, 0.9849, 0.7654], ["O", 0.508, 0.9593, 0.3189], ["Zr", 0.6341, 0.9247, 0.1937], ["O", 0.3317, 0.89, 0.517], ["Ge", 0.4163, 0.7496, 0.0277], ["O", 0.4093, 0.0401, 0.0144], ["O", 0.7626, 0.8037, 0.5649], ["O", 0.4043, 0.7037, 0.3517], ["O", 0.3846, 0.2398, 0.1663], ["O", 0.0399, 0.3542, 0.5825], ["Zr", 0.7807, 0.1255, 0.3759], ["Ge", 0.1462, 0.2661, 0.6401], ["O", 0.3683, 0.3247, 0.3985], ["O", 0.3342, 0.2281, 0.9088], ["Zr", 0.6628, 0.3867, 0.339], ["Ge", 0.1367, 0.9505, 0.2747], ["O", 0.1147, 0.247, 0.7942], ["O", 0.5575, 0.3696, 0.5409], ["Zr", 0.9379, 0.7689, 0.1261], ["Zr", 0.8315, 0.5337, 0.8255], ["O", 0.2388, 0.5299, 0.5062], ["Ge", 0.4189, 0.1892, 0.0288], ["O", 0.791, 0.8571, 0.1251], ["O", 0.9686, 0.8608, 0.9704], ["Zr", 0.68, 0.8107, 0.7253], ["Zr", 0.6315, 0.5096, 0.6324], ["O", 0.0985, 0.8614, 0.7508], ["O", 0.4569, 0.0638, 0.5382], ["O", 0.6638, 0.3383, 0.1781], ["Zr", 0.944, 0.2427, 0.9023], ["Ge", 0.537, 0.6396, 0.3765], ["O", 0.7744, 0.9432, 0.3517], ["O", 0.6818, 0.0912, 0.2301], ["Ge", 0.3803, 0.9798, 0.3941], ["O", 0.7291, 0.8092, 0.8905], ["O", 0.8988, 0.1285, 0.0523], ["Ge", 0.7662, 0.8084, 0.4148], ["Ge", 0.324, 0.9762, 0.9036], ["O", 0.8067, 0.3056, 0.4695], ["Ge", 0.0552, 0.9451, 0.8683], ["Ge", 0.1211, 0.6087, 0.4655], ["Ge", 0.0408, 0.0536, 0.4974], ["O", 0.0966, 0.9375, 0.4237], ["O", 0.4459, 0.6315, 0.9414], ["O", 0.9603, 0.6525, 0.7924], ["O", 0.2899, 0.0945, 0.3541], ["Ge", 0.4115, 0.9465, 0.6362], ["O", 0.9929, 0.5255, 0.4307], ["O", 0.0705, 0.8373, 0.2003], ["Zr", 0.7359, 0.2019, 0.1026], ["O", 0.4448, 0.4961, 0.7022], ["O", 0.9489, 0.049, 0.8415], ["O", 0.8732, 0.7217, 0.3401], ["O", 0.6674, 0.0227, 0.0323], ["Ge", 0.8298, 0.0725, 0.6706], ["O", 0.653, 0.4235, 0.8073], ["O", 0.6963, 0.6365, 0.7319], ["O", 0.6389, 0.7539, 0.3406], ["O", 0.6223, 0.2174, 0.3912], ["O", 0.2851, 0.3285, 0.639], ["O", 0.1581, 0.6744, 0.3307], ["O", 0.0717, 0.705, 0.5695], ["Zr", 0.5741, 0.1944, 0.5601], ["O", 0.5448, 0.5092, 0.3064], ["O", 0.9079, 0.3465, 0.076], ["O", 0.8158, 0.4563, 0.6511], ["O", 0.1774, 0.0082, 0.9345], ["O", 0.3457, 0.0147, 0.7546], ["O", 0.7294, 0.5436, 0.4577]]}, "run_times": ["r²SCAN and HSE06 on the channel's crystal in our DFT code (4 atoms): 11 s on 16 vCPUs (Intel Xeon).", "melt, quench and vibrations of the glass with PET-MAD, 6 runs (105 atoms): 1,312 to 3,438 s each on 4 vCPUs (AMD EPYC, Intel Xeon).", "r²SCAN relaxation of the glass in our DFT code, 6 runs (105 atoms): 125 to 722 s each on 16 vCPUs (AMD EPYC, Intel Xeon).", "levels of the glass in our DFT code, once with HSE06 and twice with dielectric-dependent PBE0, 6 runs (105 atoms): 249 to 643 s each on 16 vCPUs (AMD EPYC, Intel Xeon).", "melt and quench of the insulator on the channel with PET-MAD, 10 runs (291 atoms): 781 to 3,903 s each on 16 vCPUs (AMD EPYC, Intel Xeon).", "r²SCAN relaxation of the stack in our DFT code, 10 runs (381 atoms): 329 to 921 s each on 16 vCPUs (AMD EPYC, Intel Xeon)."]}